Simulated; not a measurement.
{"formula": "La3P2S", "space_group": "P-3m1", "property": "orbital make-up of the electronic states", "method": {"name": "r²SCAN+rVV10, with Löwdin's projections of the states", "program": "our DFT code", "known_error": "In our tests on 61 crystals, our DFT code and VASP agreed within 0.05 eV on a centre and 1 point on a share nine times in ten, but another choice of orbitals often changes a share by 10 to 60% of itself, and typically moves a centre by 0.1 eV, or by 0.3 for an early metal's d and 0.7 for a metal's p."}, "notes": ["Our DFT code projects the states on free atoms' orbitals, made orthogonal by Löwdin's method, and our own script averages over energy, so counts and shares are approximate.", "A shell's centre is the mean energy of the middle 80% of its filled states, over all its element's atoms, and its marks are the means around their 10% and 90% points. Its count includes its share of the bonds, so a formally empty shell has one too.", "Energies are from the Fermi level, and states are counted down to −12 eV, or −17 for La 5d, P 3p and S 3p. A shell may have gaps between its marks, so its centre is a mean and needn't be a level. Weight in a distant band can pull a mark far out, and the centre too.", "Densities of states are of both spins, and are converged to about 5%, except beside narrow peaks and in dips. Those at the Fermi level are averaged over about 0.1 eV, so beside a steep edge they take in its tail.", "The rest of the states lies in shells that aren't named, such as most elements' outer s, or in no orbital, as between the atoms. Most metals' empty p shells aren't projected on, so their neighbours' counts and shares take in part of that weight.", "The d shell of La is wide enough to take in part of the neighbours' states, so its weight in the filled states and at the Fermi level can be too high.", "The f shell of La is empty in the free atom, so its count is mixed in from other states, and its weight in the filled states and at the Fermi level depends much on the projection."], "caution": "The crystal's structure or ground state is in some doubt; see the notes after the results.", "values": {"filled_shells": {"La 5d": {"electrons_per_atom": 2.0, "centre_eV": null, "lower_mark_eV": null, "upper_mark_eV": -0.8}, "La 4f": {"electrons_per_atom": 0.2, "centre_eV": -2.36, "lower_mark_eV": -5.4, "upper_mark_eV": -0.6}, "P 3p": {"electrons_per_atom": 3.8, "centre_eV": -2.42, "lower_mark_eV": -3.4, "upper_mark_eV": -1.9}, "S 3p": {"electrons_per_atom": 4.6, "centre_eV": -4.36, "lower_mark_eV": -4.8, "upper_mark_eV": -3.4}}, "states_at_the_fermi_level_per_eV_per_atom": 0.28, "mean_states_per_eV_per_atom_in_ranges_from_the_fermi_level": {"−1.5 to 0 eV": 0.11, "−0.3 to 0 eV": 0.24, "0 to 0.3 eV": 0.36, "0 to 1.5 eV": 0.62}, "shares_at_the_fermi_level_percent": {"La 5d": 74, "La 4f": 12, "P 3p": 8, "S 3p": 2, "the rest": 4}, "states_at_the_fermi_level_per_eV_per_atom_of_its_element": {"La 5d": 0.42, "La 4f": 0.065, "P 3p": 0.067, "S 3p": 0.04}}, "structure": {"cell": {"a": 4.237, "c": 10.374}, "sites": [["La", "1a", 0, 0, 0], ["La", "2d", "1/3", "2/3", 0.3288], ["P", "2d", "1/3", "2/3", 0.8291], ["S", "1b", 0, 0, 0.5]], "relaxed_in": "r²SCAN+rVV10", "starting_structure": "a calculated one from the Open Quantum Materials Database"}, "ground_state": {"method": "r²SCAN+rVV10", "program": "our DFT code", "energy_above_hull_meV_per_atom": 10, "magnetic_order": "none"}, "notes_on_the_results": {"notes": ["Part of La 5d lies far down, among the s bands, which pull its lower mark down to −8.8 eV, and can pull its centre too, which comes out at −3.19 eV, so neither is given as a value.", "Within 1.5 eV of the Fermi level the density of states, per eV and atom and averaged over about 0.1 eV, is highest (1.07) at the upper end of that range. Unaveraged, it is under 0.002, as in a gap or a very light band, from about −1.49 to −1.09 eV.", "The remaining notes are on the crystal's structure and ground state.", "The crystal lies 10 meV per atom above another structure of this formula, one from Alexandria in space group Immm."]}, "run_times": {"this_property": ["Our DFT code, r²SCAN+rVV10 single point with density of states (6 atoms, 400 k-points, 2,268-point k-mesh for the density of states): 16 s on 16 vCPUs (Intel Xeon)."]}}